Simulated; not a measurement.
{"formula": "Ba2PdCrO6", "space_group": "P-3m1", "property": "electronic permittivity and Born charges", "method": {"name": "HSE06 perturbation theory, with the ions held, on the structure from r²SCAN, in its magnetic order", "program": "dft", "known_error": "In our tests of HSE06 on 15 magnetic insulators, beside four in which it gave no value or didn't finish, the electronic permittivity was typically 6% from the measured one, and no crystal's mean error was much over 10%, except in two compounds of Eu, whose values were 20 and 51% too high."}, "notes": ["The indices and the reflectance, at normal incidence, hold well below the gap and above the vibrations, and the polarisability is by Clausius and Mossotti's relation. A single permittivity is a mean over directions, and the single index and the reflectance follow from the mean electronic permittivity. The principal indices are listed lowest first, and the birefringence is their spread.", "Tensors have x along a and y in the plane of a and b, and a Born tensor is that of the atom at its site's listed position, with a row for each direction of the field.", "The remaining notes are on the crystal's structure and ground state.", "r²SCAN can choose the wrong magnetic order, or give one to a crystal that really has none."], "caution": "Some of these results are doubtful; see the notes after them.", "values": {"electronic_permittivity": 4.84, "refractive_index": 2.2, "principal_refractive_indices": [1.973, 1.973, 2.598], "birefringence": 0.625, "reflectance_below_the_gap": 0.141, "electronic_polarisability_Å3_per_formula_unit": 19.0, "electronic_permittivity_tensor": [[3.89, 0, 0], [0, 3.89, 0], [0, 0, 6.75]], "born_charges_e": [{"site": "Ba", "mean": 3.0, "tensor": [[3.18, 0, 0], [0, 3.18, 0], [0, 0, 2.65]]}, {"site": "Pd", "mean": 1.61, "tensor": [[1.2, 0, 0], [0, 1.2, 0], [0, 0, 2.43]]}, {"site": "Cr", "mean": 4.76, "tensor": [[2.12, 0, 0], [0, 2.12, 0], [0, 0, 10.04]]}, {"site": "O", "mean": -2.06, "tensor": [[-1.82, 0.36, 0.04], [0.36, -1.41, -0.02], [0.22, -0.13, -2.96]]}]}, "structure": {"cell": {"a": 5.739, "c": 4.968}, "sites": [["Ba", "2d", "1/3", "2/3", 0.2452], ["Pd", "1a", 0, 0, 0], ["Cr", "1b", 0, 0, 0.5], ["O", "6i", 0.1531, 0.8469, 0.7377]], "relaxed_in": "r²SCAN", "starting_structure": "a calculated one from the Alexandria database"}, "ground_state": {"method": "r²SCAN", "program": "dft", "energy_above_hull_meV_per_atom": 160, "magnetic_order": "ferromagnetic", "kind_of_order_is_decided_in_this_method": false}, "notes_on_the_results": {"notes": ["Where the gap without exact exchange is narrow or closed, as it is here, HSE06's electronic permittivity can be far off.", "The structure's stability wasn't tested in HSE06. In r²SCAN+U a vibration at Γ is imaginary, at 28i cm⁻¹.", "The remaining notes are on the crystal's structure and ground state.", "The magnetic order is undecided, since the lowest states are too close to rank with confidence.", "The gap depends on the order: in r²SCAN and on the same k-points, another state, with opposed spins and no net moment, has a gap that is 0.11 eV wider.", "Without a U, the gap in r²SCAN of a compound with moments on an open d shell can be several times too narrow."]}, "run_times": {"this_property": ["HSE06 single point (10 atoms, 80 k-points, spin-polarised): 32 s on 16 vCPUs (Intel Xeon).", "HSE06 DFPT permittivity and Born charges with their ground state (10 atoms, 80 k-points, further k-points of its own for the field's response, spin-polarised): 2.7 min on 32 vCPUs (Intel Xeon).", "Together these used 95 vCPU-minutes."]}}